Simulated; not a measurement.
{"formula": "LaPdAs", "space_group": "P6_3/mmc", "property": "surface energy and work function", "of": {"face": "(1 0 -1 0)", "termination": "half a plane of La, with PdAs at 1.27 Å beneath it as cut"}, "method": {"name": "r²SCAN on a slab", "program": "dft", "known_error": "In our r²SCAN tests, work functions were 0.2 eV too low on average and up to 0.7 (37 faces of 16 crystals), and five elements' mean surface energies within 21% of measurement; compounds' are untested."}, "notes": ["The surface stress is rough: in our test on one face of a metal, it went from 0.8 to 1.9 N/m with the mesh and the thickness.", "The cut leaves half of one plane on each side, and a face that ends in a whole plane can have very different values.", "The cut breaks 17.0 La–As (3.24 Å), 17.0 La–Pd (3.24 Å), 5.7 La–La (4.00 Å) and 5.7 Pd–As (2.54 Å) bonds per nm², for the two new faces together.", "The slab is bare and stoichiometric. A learned potential (PET-OMat) chose its cut and starting positions, from which r²SCAN relaxed it. A reconstruction may have been missed, and no other thickness was tried."], "caution": "Some of these results are doubtful; see the notes after them.", "structure": {"cell": {"a": 4.407, "c": 8.007}, "sites": [["La", "2a", 0, 0, 0], ["Pd", "2c", "1/3", "2/3", 0.25], ["As", "2d", "1/3", "2/3", 0.75]], "relaxed_in": "r²SCAN", "starting_structure": "a calculated one from the Materials Project", "slab": {"atoms": 24, "thickness_A": 15.3, "surface_cell": {"a": 4.41, "b": 8.01, "gamma": 90.0}}}, "values": {"surface_energy_J_per_m2": 1.43, "work_function_eV": null, "tensile_surface_stress_averaged_over_directions_N_per_m": -1.1, "outer_atoms_move_out_from_slab_middle_A": {"La": -0.36}}, "ground_state": {"method": "r²SCAN", "program": "dft", "energy_above_hull_meV_per_atom": 0, "magnetic_order": "none"}, "notes_on_the_results": {"notes": ["The crystal has next to no gap, but the slab has one of 0.21 eV, and its Fermi level is taken at the middle of that. So its levels are unreliable, and aren't given as values.", "Another cut of this face gives 1.31 J/m²."]}, "run_times": {"this_property": ["The learned potential PET-OMat, first guess at the structure, which DFT may not use (6 atoms): 9 s on 4 vCPUs (AMD EPYC).", "The learned potential PET-OMat, screening and relaxations of candidate slabs, 3 runs (at most 112 atoms): from 21 s (1 face) to 2.8 min (13 faces) on 16 vCPUs, summing to 4.1 min.", "r²SCAN relaxation in a fixed cell, 4 runs (cell with vacuum): from 54 s (24 atoms, 45 k-points, 6 steps) to 3.2 min (48 atoms, 25 k-points, 6 steps) on 16 vCPUs (AMD EPYC), summing to 7.2 min.", "r²SCAN single point, 6 runs: from 27 s (12 atoms, 936 k-points) to 2.8 min (48 atoms, 49 k-points, cell with vacuum) on 16 vCPUs (AMD EPYC), summing to 7.0 min.", "r²SCAN single point, 2 runs (6 atoms): 66 s (1,547 k-points) and 1.8 min (1,560 k-points) on 4 vCPUs (AMD EPYC).", "r²SCAN single point with band energies, 2 runs (cell with vacuum): 2.0 min (24 atoms, 91 k-points, bands at 26 k-points) and 2.5 min (48 atoms, 49 k-points, bands at 16 k-points) on 16 vCPUs (AMD EPYC).", "Together these used 6.3 vCPU-hours.", "These runs were for 4 cuts of its faces together."]}}